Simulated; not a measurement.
{"material": "amorphous La₅₉Hf₂₉Al₁₂ oxide", "family": "amorphous high-κ oxides", "design": {"base": "La", "second": "Hf", "second_percent": 29, "third": "Al", "third_percent": 12, "fourth": null, "fourth_percent": 0, "nitrogen": 0}, "nominal_atomic_percent": {"Al": 4.54, "Hf": 10.96, "La": 22.31, "O": 62.19}, "method": "One cell of this glass, which learned potentials quenched from the melt and DFT then relaxed. One cell's values scatter about the glass's. Springs kept the hot anions from pairing. So fast a quench leaves more disorder than a real glass has, and the composition may really crystallise or unmix. VASP then calculated the cells in r²SCAN+rVV10 at one k-point, without spin. A cell counts as relaxed if no force is over 0.15 eV/Å. A learned potential proposes how the ions follow a strain or a field, and directions in which it slides are pinned. That can leave one cell's modulus a fifth too high. The moduli are Voigt's averages, an upper bound. Neighbours are counted within 1.32 times the cation's usual distance to its three nearest anions, and their means are over the cations. The mean bond length averages each kind of bond's median. The formation energy is from the elements' crystals and molecules, whose runs had their own cutoff and k-meshes, with no correction. The electrons' responses are plain r²SCAN's. The spectrum is of independent electrons on a finer mesh, with the empty bands raised by HSE06's shift. Tauc's line is fitted where α is 30,000 to 200,000 per cm, and no gap is given where it ends well below the cells' lowest transitions. The index is at 633 nm, from ε∞ in a finite field, with that spectrum's dispersion.", "check_against_measurements": {"summary": "Against measurements on dense films and bulk glasses of oxides and oxynitrides, this method's mean error, and its root-mean-square error in a change, were: density 1% low and 5% (45 cases); Young's modulus 18% low and 21% (29 cases); index 1% high and 3% (34 cases); dielectric constant κ 3% low and 37% (76 cases); Tauc gap 13% low and 23% (31 cases, and 1 with no value). Over amorphous materials of all sorts, they were 1% high and 2% for 50 bond lengths, and 1% high and 13% for 53 coordination numbers. No formation energy or thermal conductivity was compared.", "properties": {"density": {"bar": "met", "least_change_taken_as_resolved": "12%"}, "Young's modulus": {"bar": "missed, with an error in a change of 21% (23% among films), against a bar of 11% and 64% for predicting no change", "least_change_taken_as_resolved": "26%"}, "refractive index": {"bar": "missed, with an error in a change of 4.1% among films, against a bar of 3.5% and 19% for predicting no change", "least_change_taken_as_resolved": "7%"}, "dielectric constant κ": {"bar": "missed, with an error in a change of 37% (45% among films), against a bar of 15% and 90% for predicting no change", "least_change_taken_as_resolved": "57%"}, "Tauc gap": {"bar": "missed, with an error in a change of 23%, against a bar of 9% and 39% for predicting no change", "least_change_taken_as_resolved": "26%"}, "mean bond length": {"bar": "missed, with an error in a change of 2.7% among films, against a bar of 2% and 22% for predicting no change", "least_change_taken_as_resolved": "4%"}, "mean coordination number": {"bar": "missed, with an error in a change of 13% (15% among films), against a bar of 10% and 69% for predicting no change", "least_change_taken_as_resolved": "17%"}}}, "known_limit": "In the comparison with measurements, five of nine films with much La or Zr had a calculated κ of 1.6 to 1.8 times the measured one, though two of LaLuO₃ had a third too little. So a rise in κ that comes from adding either may not be real.", "atoms_in_the_cell": {"Al": 4, "Hf": 11, "La": 22, "O": 61}, "density_g_per_cm3": 7.076, "youngs_modulus_gpa": 121.985, "mean_coordination": 6.541, "mean_bond_length_angstrom": 2.336, "formation_energy_ev_per_atom": -3.735, "static_dielectric_constant": 21.319, "refractive_index": 2.056, "tauc_gap_ev": 5.377, "bulk_modulus_gpa": 112.572, "shear_modulus_gpa": 46.227, "electronic_dielectric_constant": 4.108, "hse06_gap_between_levels_at_gamma_ev": 5.053, "failures": [], "structure_from_the_learned_potential": {"cubic_cell_side_angstrom": 11.321, "positions_angstrom": {"Al": [[1.767, 5.462, 3.745], [8.956, 7.516, 0.332], [7.931, 9.232, 9.546], [1.518, 10.599, 2.115]], "Hf": [[5.779, 0.68, 2.647], [10.599, 0.223, 4.81], [3.208, 11.224, 10.989], [9.432, 0.145, 7.702], [0.383, 5.608, 0.974], [3.93, 2.352, 8.13], [8.282, 2.328, 3.966], [11.026, 8.489, 2.585], [5.934, 9.107, 0.849], [8.183, 9.014, 3.734], [9.381, 5.95, 8.641]], "La": [[3.213, 7.282, 1.214], [3.258, 1.842, 4.564], [0.329, 8.933, 10.284], [6.935, 7.444, 6.591], [6.711, 1.133, 9.963], [0.181, 3.4, 6.146], [6.979, 3.601, 6.783], [9.082, 11.007, 1.116], [3.633, 8.407, 8.242], [0.55, 2.459, 1.82], [3.493, 9.033, 4.51], [11.075, 2.141, 9.67], [1.478, 11.293, 7.388], [0.124, 7.747, 6.383], [6.107, 6.033, 10.047], [1.655, 5.096, 9.133], [9.376, 5.638, 4.195], [5.806, 5.846, 3.124], [3.785, 5.418, 6.204], [8.454, 3.719, 0.784], [4.141, 3.342, 0.38], [6.046, 11.184, 6.223]], "O": [[4.643, 11.066, 4.088], [6.489, 1.634, 4.562], [7.585, 4.913, 8.49], [2.109, 9.193, 6.48], [4.522, 3.311, 6.459], [7.129, 10.198, 10.832], [10.227, 1.85, 3.536], [7.745, 10.402, 8.224], [7.487, 7.144, 3.953], [6.409, 3.256, 11.094], [9.963, 1.875, 0.462], [1.911, 2.731, 7.992], [3.337, 6.424, 4.025], [9.332, 8.951, 10.571], [1.727, 6.623, 10.887], [8.857, 0.821, 5.672], [10.862, 10.912, 9.09], [2.184, 6.616, 7.484], [2.237, 3.95, 4.754], [4.291, 1.281, 9.906], [0.005, 10.161, 1.239], [1.254, 9.552, 3.523], [1.818, 1.257, 11.255], [7.704, 4.12, 3.025], [9.773, 10.398, 3.394], [9.209, 6.478, 6.656], [10.794, 7.415, 0.725], [4.995, 8.188, 2.441], [4.926, 8.969, 6.368], [7.671, 7.628, 8.887], [5.003, 11.164, 0.887], [8.987, 3.634, 5.398], [6.05, 1.71, 7.876], [0.55, 4.022, 11.039], [4.769, 5.502, 0.918], [7.127, 7.493, 0.464], [7.653, 1.483, 2.108], [4.652, 8.332, 10.803], [1.899, 0.851, 2.69], [10.307, 4.673, 2.066], [9.028, 8.484, 1.883], [10.946, 7.311, 8.701], [10.849, 1.582, 7.353], [6.026, 5.459, 5.487], [2.601, 9.766, 1.013], [4.587, 2.266, 2.453], [9.026, 5.867, 10.789], [10.069, 7.97, 4.274], [10.716, 4.432, 8.34], [2.466, 10.179, 9.459], [5.084, 6.64, 8.037], [1.024, 6.893, 2.622], [7.016, 10.173, 2.46], [3.66, 0.705, 6.821], [10.701, 10.266, 6.401], [8.799, 1.567, 9.041], [1.872, 4.621, 2.08], [1.058, 1.128, 5.282], [0.362, 5.675, 4.95], [7.511, 9.504, 5.497], [3.918, 4.075, 9.354]]}}, "structure_relaxed_by_dft": {"cubic_cell_side_angstrom": 11.272, "positions_angstrom": {"Al": [[1.789, 5.479, 3.691], [8.883, 7.459, 0.289], [7.904, 9.184, 9.455], [1.506, 10.794, 1.798]], "Hf": [[5.785, 0.738, 2.672], [11.245, 0.047, 4.383], [3.438, 10.789, 10.992], [9.314, 0.182, 7.48], [0.424, 5.604, 0.904], [3.894, 2.266, 8.183], [8.307, 2.198, 4.11], [10.982, 8.485, 2.473], [6.01, 9.102, 0.931], [8.228, 9.051, 3.762], [9.34, 5.932, 8.556]], "La": [[3.242, 7.244, 1.174], [3.365, 1.899, 4.668], [0.29, 8.879, 10.147], [6.891, 7.409, 6.531], [6.652, 1.087, 9.973], [0.106, 3.326, 6.019], [6.941, 3.481, 6.736], [9.049, 10.961, 1.036], [3.581, 8.404, 8.06], [0.538, 2.578, 1.896], [3.429, 9.045, 4.329], [10.877, 2.183, 9.576], [1.418, 0.009, 7.456], [0.136, 7.715, 6.278], [6.118, 5.828, 9.952], [1.677, 5.035, 9.041], [9.317, 5.641, 4.164], [5.819, 5.829, 3.092], [3.791, 5.404, 6.142], [8.377, 3.653, 0.884], [4.047, 3.274, 0.405], [6.027, 11.149, 6.194]], "O": [[4.599, 11.03, 4.032], [6.315, 1.728, 4.491], [7.572, 4.838, 8.402], [2.048, 9.194, 6.36], [4.402, 3.259, 6.466], [7.168, 10.138, 10.795], [10.331, 1.857, 3.82], [7.654, 10.357, 8.166], [7.468, 7.178, 3.94], [6.355, 3.213, 11.072], [9.992, 1.887, 0.57], [1.852, 2.573, 8.18], [3.346, 6.425, 3.97], [9.28, 8.867, 10.484], [1.73, 6.591, 10.785], [8.29, 1.08, 5.937], [10.777, 10.817, 8.945], [2.165, 6.589, 7.376], [2.231, 3.953, 4.663], [4.151, 1.17, 9.953], [0.01, 10.077, 1.108], [1.048, 9.686, 3.54], [1.965, 0.723, 0.461], [7.692, 4.089, 3.053], [9.684, 10.504, 3.301], [9.176, 6.447, 6.569], [10.706, 7.346, 0.679], [5.036, 8.102, 2.428], [4.883, 8.849, 6.178], [7.671, 7.56, 8.807], [5.143, 11.157, 0.889], [8.968, 3.657, 5.388], [5.958, 1.718, 7.931], [0.681, 3.947, 10.995], [4.763, 5.455, 0.874], [7.043, 7.422, 0.399], [7.704, 1.477, 2.184], [4.516, 8.809, 10.822], [1.449, 0.794, 3.008], [10.329, 4.638, 2.051], [8.956, 8.46, 1.837], [10.894, 7.277, 8.583], [10.673, 1.661, 7.32], [6.015, 5.397, 5.443], [2.72, 9.625, 1.35], [4.443, 2.223, 2.435], [8.959, 5.797, 10.717], [10.052, 8.002, 4.199], [10.686, 4.412, 8.306], [2.389, 10.01, 9.431], [5.033, 6.603, 8.03], [1.091, 6.942, 2.525], [6.983, 10.158, 2.506], [3.685, 0.624, 6.9], [10.658, 10.436, 6.139], [8.72, 1.486, 9.086], [1.92, 4.655, 2.027], [1.248, 1.24, 5.48], [0.379, 5.709, 4.85], [7.559, 9.504, 5.529], [3.931, 4.043, 9.329]]}}, "run_times": ["melt and quench on the learned potential PET-MAD-S 1.6, 6 runs (98 to 103 atoms): 5,040 to 12,288 s each on 4 vCPUs (Intel Xeon).", "r²SCAN+rVV10 relaxation in VASP, 6 runs (98 to 103 atoms): 616 to 4,228 s each on 16 vCPUs (AMD EPYC, Intel Xeon).", "r²SCAN response to a field in VASP, 4 runs (98 to 103 atoms): 1,435 to 3,027 s each on 16 vCPUs (AMD EPYC, Intel Xeon).", "r²SCAN+rVV10 force constants in VASP, 4 runs (98 to 103 atoms): 805 to 1,762 s each on 16 vCPUs (AMD EPYC).", "r²SCAN+rVV10 elastic constants in VASP, 6 runs (98 to 103 atoms): 1,482 to 2,753 s each on 16 vCPUs (AMD EPYC, Intel Xeon).", "HSE06 levels in VASP, 4 runs (98 to 103 atoms): 347 to 615 s each on 16 vCPUs (AMD EPYC, Intel Xeon).", "r²SCAN optical spectrum in VASP, 4 runs (98 to 103 atoms): 705 to 1,487 s each on 16 vCPUs (AMD EPYC, Intel Xeon)."]}